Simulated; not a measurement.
{"material": "rock-salt SrO with 2 Ba for Sr in 16 formula units, with its cations in a quasi-random order, stress-free", "wanted": "its permittivity, soft modes and gap, as a capacitor's dielectric", "series": ["rock-salt MO with 2 Ba for M in 16 formula units, with its cations in a quasi-random order, stress-free: M changes", "rock-salt SrO with 2 M for Sr in 16 formula units, with its cations in a quasi-random order, stress-free: M changes", "rock-salt SrO with n times 1 Ba for Sr, with its cations in a quasi-random order, stress-free: the share changes"], "method": "Plane-wave PAW DFT in VASP 6.6.1 (a patched build, r10), at 0 K and without spin, in a neutral periodic cell, Sr₁₄Ba₂O₁₆. It has a cutoff of 600 eV, mostly the GW potentials, a correction for Pulay stress, and 16 k-points, moved a quarter of a step off Γ. Its cations' order is the one in that cell whose pair correlations are nearest to a random alloy's. The learned potential PET-MAD searched for distortions from 34 shaken starts, and PBEsol relaxed its lowest minimum. Each functional relaxed the atoms and the lattice itself, and went on downhill wherever a vibration at Γ was unstable, alone or with a strain, whose stiffness was taken from the learned potential. So only distortions with this cell's period were tried. Force constants are by central differences: along all 93 directions in PBEsol, and along the soft and polar ones (9 in r²SCAN+rVV10 and 9 in the LDA) in the others, with PBEsol's between the rest. Optical permittivities and Born charges are by perturbation theory, which VASP doesn't have for meta-GGAs. So each permittivity that is labelled r²SCAN+rVV10 has that functional's structure and forces, but PBEsol's optical part and Born charges on that structure. For fields of 1 MV/cm, the atoms are relaxed at fixed strain under the field's forces on their zero-field Born charges, with the symmetry that the field leaves. Gaps are on a finer mesh through Γ. A hybrid's is for the r²SCAN+rVV10 structure, as PBEsol's gap there plus the hybrid's change from it on a coarse mesh. The dielectric-dependent hybrid is PBE0 with its share of exact exchange set to 1 over PBEsol's mean optical permittivity there.", "definitions": "Permittivities are relative and at fixed strain, for one domain with classical ions at 0 K, and have no part from moving walls, hopping defects or carriers. a, b and c are the conventional axes of the ideal rock-salt structure, as this cell deforms them. Where it shears them, values along a, b and c are along the three perpendicular directions that lie nearest to them. A mean is a third of the trace. A numerical range is for every force constant being 0.1 eV/Å² stiffer or softer, and a permittivity is given as over a value where a direction that carries a dipole is too flat to resolve. The permittivity between two fields is the change in electric displacement over the change in field, each applied to the relaxed cell. An axis's soft mode is the lowest transverse vibration that gives at least a tenth of the ions' permittivity along it, or else the one that gives most. Where several give about a tenth, a slight change in the forces can change which that is. A negative frequency is an imaginary one. A polar distortion is one that allows a polarisation which the ions on their ideal sites wouldn't, and may be only a dopant's off-centring. Shifts are from the nearest ideal sites, less the anions' mean shift. Their polarisation has no part from the electrons, and includes that of the atoms that move around a dopant or vacancy, which isn't ferroelectricity. Space groups hold within 0.012 Å, and coordinations are Hoppe's effective ones. A cell's framework is the bonds of the cations on Sr's sites, up to 1.3 times each one's mean length. The cell counts as its phase while it keeps most of the ideal framework's bonds, gains few others, and keeps roughly its shape, so it may be tilted, distorted, or rebuilt around a dopant.", "known_errors": ["Against measurements, where the first method is judged by marks that were set beforehand. In these checks alone, a cell with any polar distortion counts as having a 1/ε of 0, since none of the measured crystals is ferroelectric.", "1/ε of rock-salt oxides at room temperature, in r²SCAN+rVV10, PBEsol and the LDA: 4 values are off by a mean 20%, 32% and 29%, or with signs −18%, −32% and −27% (mark 20%). That passes.", "1/ε between undoped oxides or their axes, in r²SCAN+rVV10, PBEsol and the LDA: 20 changes are off by 23%, 24% and 26% of their mean size (mark 50%); the sign is right in 20, 20 and 20 of 20 (mark 80%). That passes. Scored again afterwards, with each polar cell's own permittivity: 20 changes are off by 24%, 26% and 26% of their mean size; the sign is right in 20, 19 and 20 of 20.", "1/ε with doping or alloying, in rutile, perovskites and MgO, where Al in rutile has only a sign, in r²SCAN+rVV10, PBEsol and the LDA: 7 changes are off by 132%, 122% and 136% of their mean size (mark 50%); the sign is right in 8, 5 and 7 of 10 (mark 80%). That misses. Scored again afterwards, with each polar cell's own permittivity: 7 changes are off by 62%, 72% and 63% of their mean size; the sign is right in 8, 6 and 7 of 10.", "The permittivity in a field has no check against measurements for such oxides.", "Undoped oxides' soft modes at room temperature, in r²SCAN+rVV10, PBEsol and the LDA: 11 values are off by a mean 17%, 27% and 15%, or with signs −14%, −27% and −9% (mark 15%). That misses.", "Undoped oxides' lattice constants at room temperature, in r²SCAN+rVV10, PBEsol and the LDA: 12 values are off by a mean 0.2%, 0.3% and 1.2%, or with signs −0.2%, −0.3% and −1.2% (mark 0.5%). That passes.", "Undoped oxides' optical permittivity, which for the first method is PBEsol's on its structure, in r²SCAN+rVV10, PBEsol and the LDA: 7 values are off by a mean 15%, 16% and 15%, or with signs 15%, 16% and 15% (mark 10%). That misses.", "Undoped oxides' gaps, mostly optical ones, in HSE06, the dielectric-dependent hybrid, r²SCAN+rVV10, PBEsol and the LDA: 18 values are off by a mean 8%, 6%, 29%, 42% and 40%, or with signs −2.6%, 3.0%, −29%, −42% and −40% (mark 10%); 11 changes are off by 38%, 20%, 38%, 48% and 43% of their mean size (mark 50%); the sign is right in 10, 11, 10, 9 and 10 of 11 (mark 80%). That passes.", "A finer k-mesh moved a soft mode's force constant by up to 0.1 eV/Å² in rutile, anatase and SrTiO₃, which is about 3% of a permittivity of 100, and 30% of one of 1,000. Equivalent axes can differ by as much. Four cases were repeated whole on finer meshes, which moved their gaps by under 1%.", "In the first 63 repeats in Quantum ESPRESSO, with other potentials, PBEsol's 1/ε differed by a median 3%. Soft crystals differed more: KTaO₃'s permittivity was about 330 here and 2,500 there, and BaO's 109 and 75.", "A doped cell is one arrangement, and not an average over them. So the arrangement, and the cell's shape, can decide the sign of a change, and of a trend with the share.", "The learned potential slightly favours polar forms. Of the first 135 cells that were searched again from another seed, two ended lower, by 1 and 4 meV per formula unit. "], "static_permittivity_along_a_b_c": {"r²SCAN+rVV10": [20.3, 20.1, 20.1], "PBEsol": [24.3, 23.8, 23.8], "LDA": [23.0, 22.5, 22.5]}, "mean_static_permittivity": {"r²SCAN+rVV10": 20.2, "PBEsol": 24.0, "LDA": 22.6}, "optical_permittivity_along_a_b_c": {"PBEsol on the r²SCAN+rVV10 structure": [3.93, 3.93, 3.93], "PBEsol": [3.93, 3.93, 3.93], "LDA": [3.94, 3.94, 3.94]}, "along a (the most polarisable axis in PBEsol)": {"static_permittivity's_numerical_range": {"r²SCAN+rVV10": [19.9, 20.8], "PBEsol": [23.6, 25.0], "LDA": [22.4, 23.6]}, "permittivity_between_fields_of_±1_MV_per_cm": {"r²SCAN+rVV10": 20.4, "PBEsol": 24.2, "LDA": 23.0}, "polarisation_gained_in_each_field_uC_per_cm2": {"r²SCAN+rVV10": [1.72, 1.72], "PBEsol": [2.05, 2.05], "LDA": [1.94, 1.94]}, "energy_stored_in_each_field_J_per_cm3": {"r²SCAN+rVV10": [0.87, 0.87], "PBEsol": [1.02, 1.02], "LDA": [0.97, 0.97]}}, "soft_mode_along_a_b_c_per_cm": {"r²SCAN+rVV10": [179, 181, 181], "PBEsol": [165, 168, 168], "LDA": [174, 178, 178]}, "its_share_of_the_ions'_permittivity": {"r²SCAN+rVV10": [0.44, 0.16, 0.16], "PBEsol": [0.68, 0.34, 0.34], "LDA": [0.62, 0.28, 0.28]}, "the_cell's_lowest_and_highest_optical_vibration_per_cm": {"PBEsol": [85, 422]}, "gap_eV": {"r²SCAN+rVV10": 3.36, "PBEsol": 2.83, "LDA": 2.69, "HSE06": 4.44, "dielectric-dependent hybrid": 5.21}, "dielectric-dependent_hybrid's_share_of_exact_exchange": 0.254, "space_group": {"r²SCAN+rVV10": "Fmmm", "PBEsol": "Fmmm", "LDA": "Fmmm"}, "a_b_c_A": {"r²SCAN+rVV10": [5.193, 5.193, 5.193], "PBEsol": [5.175, 5.174, 5.174], "LDA": [5.119, 5.119, 5.119]}, "angles_deg": {"r²SCAN+rVV10": [89.9, 90.0, 90.0], "PBEsol": [89.9, 90.0, 90.0], "LDA": [89.9, 90.0, 90.0]}, "volume_per_formula_unit_A3": {"r²SCAN+rVV10": 35.01, "PBEsol": 34.64, "LDA": 33.53}, "mean_polar_shift_of_Sr_along_a_b_c_A": {"r²SCAN+rVV10": [0.0, 0.0, 0.0], "PBEsol": [0.0, 0.0, 0.0], "LDA": [0.0, 0.0, 0.0]}, "what_explains_them_in_r²SCAN+rVV10": {"by_element": {"Ba": {"mean_bond_A": 2.674, "shortest_bond_A": 2.659, "coordination": 6.0, "largest_shift_A": 0.01, "mean_PBEsol_born_charge_along_a_b_c_e": [2.73, 2.75, 2.75]}, "Sr": {"mean_bond_A": 2.584, "shortest_bond_A": 2.511, "coordination": 6.0, "largest_shift_A": 0.04, "mean_PBEsol_born_charge_along_a_b_c_e": [2.46, 2.46, 2.46]}, "O": {"largest_shift_A": 0.12, "mean_PBEsol_born_charge_along_a_b_c_e": [-2.49, -2.49, -2.49]}}, "framework's_bonds": {"ideal": 96, "lost": 0, "new": 0}, "valence_edge": {"over_the_mean_potential_at_the_oxygen_cores_eV": 121.13, "elements'_shares": {"O": 0.88, "Ba": 0.06, "Sr": 0.06}}, "conduction_edge": {"over_the_mean_potential_at_the_oxygen_cores_eV": 124.49, "elements'_shares": {"Sr": 0.86, "Ba": 0.11}}}, "changes": {"from": "rock-salt SrO, stress-free", "1000 over the mean static permittivity": {"r²SCAN+rVV10": -9.1, "PBEsol": -9.2, "LDA": -9.9, "methods_agree_on_the_sign": "yes"}, "the permittivity between fields of ±1 MV/cm along the most polarisable axis": {"r²SCAN+rVV10": 3.5, "PBEsol": 4.6, "LDA": 4.3, "methods_agree_on_the_sign": "yes"}, "the gap, in eV": {"r²SCAN+rVV10": -0.39, "PBEsol": -0.36, "LDA": -0.42, "HSE06": -0.37, "dielectric-dependent hybrid": -0.41, "methods_agree_on_the_sign": "yes"}}, "r²SCAN+rVV10_structure": {"cell_A": [[5.193, 5.197, 5.197], [5.193, 5.189, -5.189], [-5.193, 5.189, -5.189]], "fractional_positions": {"Ba": "0.2500 0.9992 0.7492; 0.2500 0.2508 0.0008", "Sr": "0.9970 0.2515 0.2485; 0.9968 0.9984 0.0016; 0.9970 0.7515 0.7485; 0.9968 0.5048 0.4952; 0.5032 0.2516 0.7484; 0.2500 0.5014 0.2514; 0.2500 0.7486 0.4986; 0.5030 0.9985 0.5015; 0.7527 0.9986 0.2513; 0.7473 0.2514 0.4987; 0.7473 0.5013 0.7486; 0.5032 0.7452 0.2548; 0.5030 0.4985 0.0015; 0.7527 0.7487 0.0014", "O": "0.9930 0.0001 0.4932; 0.9833 0.2583 0.7417; 0.9930 0.5068 0.9999; 0.5167 0.9917 0.0083; 0.2500 0.9926 0.2572; 0.4997 0.5001 0.4999; 0.0003 0.7499 0.2501; 0.2500 0.5072 0.7426; 0.2500 0.2574 0.4928; 0.5070 0.2499 0.2568; 0.7500 0.9999 0.7499; 0.5070 0.7432 0.7501; 0.2500 0.7428 0.0074; 0.7500 0.4999 0.2499; 0.7500 0.2501 0.0001; 0.7500 0.7501 0.5001"}}, "run_times": ["a search with the learned potential PET-MAD, 3 runs (16 to 32 atoms): 40 to 52 s each on 16 vCPUs (AMD EPYC, Intel Xeon).", "PBEsol relaxation in VASP, 2 runs (32 atoms): 453 to 523 s each on 32 vCPUs (AMD EPYC, Intel Xeon).", "PBEsol forces on displaced atoms in VASP, 3 runs (32 atoms): 1,207 to 1,732 s each on 32 vCPUs (AMD EPYC, Intel Xeon).", "r²SCAN+rVV10 relaxation in VASP (32 atoms): 1,918 s on 32 vCPUs (AMD EPYC).", "PBEsol permittivity and Born charges by perturbation theory in VASP, 2 runs (32 atoms): 2,693 to 4,846 s each on 32 vCPUs (AMD EPYC, Intel Xeon).", "r²SCAN+rVV10 forces on displaced atoms in VASP, 5 runs (32 atoms): 1,274 to 2,634 s each on 32 vCPUs (AMD EPYC, Intel Xeon).", "r²SCAN+rVV10 relaxation under constant forces in VASP (32 atoms): 1,214 s on 32 vCPUs (AMD EPYC).", "r²SCAN+rVV10 levels on a fine mesh in VASP (32 atoms): 629 s on 32 vCPUs (AMD EPYC).", "PBEsol relaxation under constant forces in VASP (32 atoms): 442 s on 32 vCPUs (Intel Xeon).", "PBEsol levels on a fine mesh in VASP, 2 runs (32 atoms): 425 to 924 s each on 32 vCPUs (AMD EPYC).", "LDA relaxation in VASP (32 atoms): 602 s on 32 vCPUs (AMD EPYC).", "LDA forces on displaced atoms in VASP, 2 runs (32 atoms): 309 to 1,372 s each on 32 vCPUs (AMD EPYC, Intel Xeon).", "LDA permittivity and Born charges by perturbation theory in VASP (32 atoms): 2,700 s on 32 vCPUs (Intel Xeon).", "LDA relaxation under constant forces in VASP (32 atoms): 734 s on 32 vCPUs (Intel Xeon).", "LDA levels on a fine mesh in VASP (32 atoms): 838 s on 32 vCPUs (AMD EPYC).", "HSE06 single point in VASP, 3 runs (16 to 32 atoms): 338 to 1,794 s each on 32 vCPUs (AMD EPYC).", "dielectric-dependent hybrid single point in VASP (32 atoms): 2,008 s on 32 vCPUs (AMD EPYC).", "PBEsol relaxation in VASP, 4 runs (16 atoms): 122 to 214 s each on 16 vCPUs (AMD EPYC).", "PBEsol forces on displaced atoms in VASP, 2 runs (16 atoms): 356 to 486 s each on 16 vCPUs (AMD EPYC).", "r²SCAN+rVV10 relaxation in VASP, 2 runs (16 atoms): 925 to 1,218 s each on 16 vCPUs (AMD EPYC).", "PBEsol permittivity and Born charges by perturbation theory in VASP, 2 runs (16 atoms): 752 to 1,070 s each on 16 vCPUs (AMD EPYC).", "r²SCAN+rVV10 forces on displaced atoms in VASP, 3 runs (16 atoms): 663 to 1,448 s each on 16 vCPUs (AMD EPYC).", "LDA relaxation in VASP, 2 runs (16 atoms): 287 to 299 s each on 16 vCPUs (AMD EPYC).", "LDA forces on displaced atoms in VASP, 2 runs (16 atoms): 158 to 439 s each on 16 vCPUs (AMD EPYC, Intel Xeon).", "PBEsol levels on a fine mesh in VASP, 2 runs (16 atoms): 141 to 188 s each on 16 vCPUs (AMD EPYC, Intel Xeon)."]}